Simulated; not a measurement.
{"formula": "Ba2Pt6ZnSn", "space_group": "C2/m", "property": "relaxed structure and formation energy", "method": {"name": "r²SCAN", "program": "our DFT code", "known_error": "On alloys and other crystals with few anions or none in our tests, it missed measured formation enthalpies by 0.05 eV per atom and volumes by 1.5% on average. Its competing phases and elements may have used any of our builds. Put on one zero, their energies agreed within 0.13 meV per atom in nine of ten, but about one magnetic run in fifty ended in another state."}, "notes": ["A learned potential took the relaxation's first steps, and DFT finished it. No distortion of lower symmetry was looked for, except any that an order of spins or orbitals brings, so the crystal may be unstable against one.", "The values with spin–orbit coupling rest on a further run, with no atom moved. All the others leave it out. In our tests on six compounds, our DFT code and VASP differed by 0.01 eV per atom on average in the coupling's effect on the formation energy.", "The hull is built from a list of measured and predicted phases of these elements, in the same method. Most of those were relaxed by a learned potential and then loosely by DFT, which in a few left the potential's cell as it was.", "In our tests the cohesive energies of 22 transition metals missed by 0.4 eV per atom on average, and a compound carries its elements' errors in proportion.", "The states at the Fermi level are averaged over about 0.1 eV.", "A label such as Pt1 counts that element's sites, in the structure's order.", "The formation energy is relative to bcc Ba, fcc Pt, hcp Zn and grey Sn.", "Our list of phases has no other structure of this formula, so none was compared.", "r²SCAN puts grey tin, the reference for Sn, about 0.1 eV per atom too far below white tin, the metal (against the real difference in Mehl et al., arXiv:2010.07168). So a metal's formation energy can be about 0.1 eV too high for each Sn atom, as our fit to measured intermetallics also finds, with a wide scatter. That changes its energy above the hull only where elemental Sn is a competing phase."], "values": {"formation_energy_eV_per_atom": -0.686, "energy_above_hull_meV_per_atom": 80, "cohesive_energy_eV_per_atom": 4.98, "band_gap_eV": 0.0, "states_at_fermi_level_per_eV_per_atom": 0.27, "unenhanced_sommerfeld_coefficient_mJ_per_K2_per_mol_of_atoms": 0.65, "density_g_per_cm3": 11.8, "volume_Å3_per_atom": 22.93, "magnetic_order": "none", "formation_energy_with_spin_orbit_eV_per_atom": -0.643, "band_gap_with_spin_orbit_eV": 0.0, "states_at_fermi_level_with_spin_orbit_per_eV_per_atom": 0.3, "dimensions_of_bonding": 3, "is_polar": false, "nearest_neighbours_Å": {"Pt–Zn": 2.57, "Pt–Sn": 2.63, "Ba–Pt": 3.28}, "neighbours": {"Ba": "11 Pt at 3.28 to 3.65 Å, 2 Zn at 3.63 Å and 2 Sn at 3.74 Å [1 more Sn at 4.48 Å]", "Pt1": "1 Zn at 2.63 Å, 6 Pt (2 at 2.66, 2 at 2.72 and 2 at 3.34 Å), 1 Sn at 2.72 Å and 3 Ba (2 at 3.28 and 1 at 3.54 Å)", "Pt2": "1 Zn at 2.57 Å, 1 Sn at 2.63 Å, 4 Pt at 2.66 to 2.89 Å and 4 Ba (1 at 3.35, 1 at 3.49 and 2 at 3.65 Å)", "Zn": "6 Pt (4 at 2.57 and 2 at 2.63 Å) and 4 Ba at 3.63 Å", "Sn": "6 Pt (4 at 2.63 and 2 at 2.72 Å) and 4 Ba at 3.74 Å [2 more Ba at 4.48 Å]"}, "lowest_mixture_of_other_formulas": [{"formula": "BaPt2", "space_group": "Fd-3m", "share_of_atoms": 0.6, "formation_energy_eV_per_atom": -0.863, "structure_is_from": "the Materials Project"}, {"formula": "PtSn", "space_group": "P6_3/mmc", "share_of_atoms": 0.2, "formation_energy_eV_per_atom": -0.607, "structure_is_from": "the Materials Project"}, {"formula": "PtZn", "space_group": "P4/mmm", "share_of_atoms": 0.2, "formation_energy_eV_per_atom": -0.632, "structure_is_from": "the Materials Project"}], "energy_above_that_mixture_meV_per_atom": 80}, "structure": {"cell": {"a": 12.706, "b": 5.596, "c": 8.709, "beta": 132.21}, "sites": [["Ba", "4i", 0.2594, 0, 0.7075], ["Pt", "4i", 0.2469, 0, 0.1012], ["Pt", "8j", 0.0257, 0.2414, 0.7753], ["Zn", "2a", 0, 0, 0], ["Sn", "2d", 0, 0.5, 0.5]], "relaxed_in": "r²SCAN", "before_relaxation": {"source": "a calculated one from the Alexandria database", "space_group": "C2/m", "cell": {"a": 12.897, "b": 5.629, "c": 8.839, "beta": 132.7}, "sites": [["Ba", "4i", 0.2591, 0, 0.7081], ["Pt", "4i", 0.2477, 0, 0.0969], ["Pt", "8j", 0.0236, 0.2421, 0.7735], ["Zn", "2a", 0, 0, 0], ["Sn", "2d", 0, 0.5, 0.5]]}}, "notes_on_the_results": {"notes": ["No lower state came from starting with parallel spins.", "Its electrons could fill whole bands, but these overlap the next by at least 0.82 eV."]}, "run_times": {"relaxation_and_ground_state": ["The learned potential PET-MAD, first guess at the structure, which DFT may not use (10 atoms): 17 s on 4 vCPUs (AMD EPYC).", "Our DFT code, r²SCAN single point, 2 runs (10 atoms): 17 s (160 k-points, light settings) and 19 s (45 k-points, spin-polarised) on 4 vCPUs (Intel Xeon).", "Our DFT code, r²SCAN single point, 3 runs (10 atoms): from 6 s (160 k-points, spin-polarised, light settings) to 15 s (384 k-points) on 16 vCPUs, summing to 34 s.", "Our DFT code, r²SCAN relaxation (10 atoms, 180 k-points, 5 steps): 23 s on 16 vCPUs (Intel Xeon).", "Our DFT code, r²SCAN single point with band energies (10 atoms, 180 k-points, bands at 300 k-points): 58 s on 16 vCPUs (Intel Xeon).", "Our DFT code, r²SCAN single point with density of states (10 atoms, 108 k-points, 864-point k-mesh for the density of states): 24 s on 16 vCPUs (Intel Xeon).", "Our DFT code, r²SCAN+SOC single point with density of states (10 atoms, 108 k-points, 864-point k-mesh for the density of states): 69 s on 16 vCPUs (Intel Xeon).", "Together these used 59 vCPU-minutes."]}}